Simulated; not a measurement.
{"formula": "SrSiO3", "space_group": "C2/c", "property": "point defect", "of": {"defect": "Cl on O's site", "site": ["O", "8f", 0.2224, 0.4059, 0.3846]}, "method": {"name": "HSE06 supercell at one k-point, with the atoms held where r²SCAN left them after a search in PBEsol, and corrected for its size", "program": "VASP 6.6.1, with our DFT code for the band gap and the permittivities, and pydefect 0.10.1 for the correction", "known_error": "Twenty donors' levels were 0.13 eV from measured ones on average, but the eight deeper than 0.1 eV were 0.3 off and the worst 1.2."}, "notes": ["Charges from +1 to −1 were calculated, in a supercell of 90 atoms whose images lie 10.9 Å apart. There, at one mean-value k-point, away from Γ, VASP relaxed eleven defect structures with PBEsol, and then, with r²SCAN, the best at each charge that the defect held. A relaxation stops, often at its first step in the second functional, once it is predicted to gain under 4 meV more in the first or 8 meV in the second, and that gain is counted. One that runs out of steps may have up to 50 meV left. The size correction (after Kumagai and Oba) uses a static permittivity of 6.4 to 7.6 by axis. Of three sites it is on the one that is lowest at a charge of +1, by 0.11 and 1.51 eV in PBEsol. Its other charges were started only there, and on another site its levels may differ. Of the five sites that O has, only three were calculated.", "The remaining notes are on the crystal's structure and ground state.", "The gap in r²SCAN is typically 20 to 30% too narrow, by our tests."], "caution": "Some of these results are doubtful; see the notes after them.", "structure": {"cell": {"a": 12.346, "b": 7.152, "c": 10.892, "beta": 111.61}, "sites": [["Sr", "4c", 0.25, 0.25, 0], ["Sr", "8f", 0.0869, 0.2404, 0.4991], ["Si", "4e", 0, 0.8316, 0.25], ["Si", "8f", 0.1239, 0.4579, 0.2463], ["O", "4e", 0, 0.3686, 0.25], ["O", "8f", 0.0472, 0.0654, 0.8892], ["O", "8f", 0.1067, 0.3105, 0.7482], ["O", "8f", 0.127, 0.4079, 0.105], ["O", "8f", 0.2224, 0.4059, 0.3846]], "relaxed_in": "r²SCAN", "starting_structure": "a measured one from the Crystallography Open Database"}, "values": {"host_band_gap_eV": 6.42, "stable_charges": [1, -1], "transition_levels": [{"charges": "+1/-1", "above_valence_band_eV": 4.57, "below_conduction_band_eV": 1.85}]}, "ground_state": {"method": "r²SCAN", "program": "our DFT code", "energy_above_hull_meV_per_atom": 0, "magnetic_order": "none"}, "notes_on_the_results": {"notes": ["VASP then ran HSE06 on three of the defect's structures and on the perfect cell, with the atoms held. Those are the states that were stable in r²SCAN or might become so, and the hybrid hasn't tested any other charge. The valence-band top is the perfect cell's highest level, moved by r²SCAN's step from its k-point to the true top, and the gap of 6.4 eV is HSE06's by our DFT code.", "As the Fermi level rises through the gap, the defect's charge goes from +1 to −1. (+1/−1) lies 4.57 eV above the valence-band top and 1.85 eV below the conduction-band bottom. It takes more than one electron at once (negative U), and there the charge 0 lies 0.44 eV higher.", "Counting from the valence-band top, the study from r²SCAN's energies, in the same gap, has (+1/−1) at 4.50 eV.", "At a charge of +1, it has 1 Si at 2.04 Å and 1 Sr at 2.73 Å, where O had 1 Si at 1.59 Å and 1 Sr at 2.46 Å. At a charge of −1, it has 3 Si at 2.76 to 2.90 Å, 8 O at 2.88 to 3.08 Å and 6 Sr at 3.16 to 3.60 Å, where O had 1 Si at 1.59 Å, 2 Sr at 2.46 to 2.70 Å and 2 O at 2.61 to 2.83 Å, and lies 2.5 Å off the site.", "At a charge of −1 it has moved so far that it is really an interstitial beside a vacancy. Only the nearest neighbours are listed, so longer bonds may be left out.", "HSE06 often makes so wide a gap too narrow, by a few tenths of an eV or, in the widest, by over 2 eV, so levels may lie further from one edge or both than is given, and one just inside the true gap may be missed."]}, "run_times": {"this_property": ["Our DFT code, r²SCAN single point (30 atoms, 24 k-points): 13 s on 4 vCPUs (AMD EPYC).", "Our DFT code, HSE06 single point with band energies (30 atoms, 15 k-points, bands at 1 k-point): 87 s on 16 vCPUs (AMD EPYC).", "Our DFT code, r²SCAN single point with band energies (30 atoms, 48 k-points, bands at 4 k-points): 8 s on 16 vCPUs (AMD EPYC).", "Our DFT code, r²SCAN DFPT Γ-point phonons, permittivity and Born charges with their ground state (30 atoms, 24 k-points, further k-points of its own for the field's response): 66 s on 16 vCPUs (AMD EPYC).", "pydefect, finite-size charge corrections, 12 runs: 2 to 3 s each on 4 vCPUs, summing to 28 s.", "Its runs, timed or not, include those on the perfect crystal, and the semilocal search for the defect's structures."]}}